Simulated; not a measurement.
{"formula": "NaTiO2", "space_group": "C2/m", "property": "refractive index and optical absorption", "method": {"name": "r²SCAN+U by independent particles, moved to HSE06's gap, without excitons, local fields, phonons or spin–orbit coupling", "program": "dft", "known_error": "We have no test on magnets, and in our tests on 54 other crystals with direct gaps over 1.2 eV, it missed the refractive index measured below the gap by 3% on average."}, "notes": ["In a magnet one shift for all transitions is crude, and those within an ion's own shell, which colour many such crystals, are missing.", "HSE06 can hold up moments and open a false gap in a compound that is really a metal, as many with one d electron or a mixed valence are.", "The onsets share the error of HSE06's gap. In our tests on seven magnetic oxides of Ti or V, HSE06's gap was 0.9 to 2.2 eV wider than the measured one.", "The remaining notes are on the crystal's structure and ground state.", "r²SCAN+U can choose the wrong magnetic order, or give one to a crystal that really has none.", "A U can give moments to a compound with one d electron that really has none, as it does the metal SrVO₃, and VO₂, whose ions really pair.", "With a U, an order of the d orbitals can distort a crystal far more than it really does."], "values": {"refractive_index_at_long_wavelengths": 1.99, "electronic_permittivity": 3.95, "refractive_index_at_589_nm": 2.11, "refractive_index_at_589_nm_by_polarisation": {"nearly perpendicular to the ab plane": 1.9, "at 8° from a": 2.14, "along b": 2.27}, "birefringence_at_long_wavelengths": 0.207, "birefringence_at_589_nm": 0.376, "abbe_number": null, "onset_of_direct_absorption_at_1_per_μm_eV": 2.44, "onset_above_band_gap_eV": 0.17, "onset_of_direct_absorption_at_10_per_μm_eV": 2.72, "direct_absorption_at_589_nm_per_μm": 0, "efficiency_of_an_ideal_solar_cell_0.5_μm_thick_by_direct_absorption_percent": 12.5}, "structure": {"cell": {"a": 5.327, "b": 3.124, "c": 5.58, "beta": 107.94}, "sites": [["Na", "2a", 0, 0, 0], ["Ti", "2d", 0, 0.5, 0.5], ["O", "4i", 0.2399, 0, 0.7001]], "relaxed_in": "r²SCAN+U (U = 1.4 eV on Ti)", "starting_structure": "a calculated one from the Materials Project"}, "ground_state": {"method": "r²SCAN+U", "program": "dft", "energy_above_hull_meV_per_atom": 0, "magnetic_order": "antiferromagnetic"}, "notes_on_the_results": {"notes": ["Every transition is moved up by 0.85 eV, which makes the least direct gap 2.38 eV, as in HSE06. The band gap in HSE06 is 2.26 eV, and without phonons nothing is absorbed between the two.", "The transition across r²SCAN+U's least direct gap is weak: its Kane energy 2|p|²/m is 0.01 eV, as a mean over polarisations. No transition at that point up to 3.0 eV higher has a mean Kane energy of 1 eV.", "Some polarisation reaches 1 per μm at 2.41 eV, and at 2.53 eV all of them do, a spread of 0.12 eV. The first polarisation lies along b and the last at 53° from a, 90° apart.", "Up to 9 eV, the mean ε₂, smoothed, has peaks of 1.8 at 2.9 eV, 1.1 at 3.6 eV, 0.90 at 4.7 eV and 3.2 at 6.3 eV.", "The mean index rises by 0.2360 from 656 to 486 nm, for an Abbe number of 4.7, which doesn't count, since the crystal absorbs at or near those wavelengths.", "Sunlight (AM1.5G) offers 9.5 mA/cm² above the band gap of 2.26 eV, of which a film 500 nm thick on a mirror, with no reflection at its front, absorbs 6.9 by direct transitions. With only the radiative loss of a perfect absorber with that gap, a film's efficiency would be 12.5%.", "The remaining notes are on the crystal's structure and ground state.", "The crystal's structure is within 0.1 Å of space group R-3m.", "The crystal's relaxation began in space group R-3m with 4 atoms in the primitive cell, and didn't keep that symmetry."]}, "run_times": {"this_property": ["HSE06 single point with band energies (16 atoms, 49 k-points, bands at 8 k-points, spin-polarised): 37 s on 16 vCPUs (AMD EPYC).", "r²SCAN+U single point with independent-particle optics, 2 runs (16 atoms, 240 k-points, spin-polarised): 25 s (1 k-point for the optics, 42 empty bands) and 31 min (62 empty bands) on 16 vCPUs.", "Together these used 8.5 vCPU-hours."]}}